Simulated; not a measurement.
{"formula": "MgF2", "space_group": "P4_2/mnm", "property": "point defect", "of": {"defect": "Cr on Mg's site"}, "method": {"name": "r²SCAN supercell at one k-point, searched from several starting structures in PBEsol, corrected for its size, and set against HSE06's band edges", "program": "VASP 6.6.1, with our DFT code for the band edges and the permittivity, and pydefect 0.10.1 for the correction", "known_error": "Twenty-nine levels of Ti to Cu, nearly all in tetrahedral semiconductors, were 0.2 eV from measured ones on average, but both in gaps of over 3.5 eV were 0.8 too high; formation energies were 0.5 eV off for Schottky and Frenkel pairs, nearly all in halides, and a like calculation of neutral oxygen vacancies was 0.8 eV off."}, "notes": ["Charges from +4 to −2 were calculated, in a supercell of 78 atoms whose images lie 9.7 Å apart. There, at one mean-value k-point, away from Γ, VASP relaxed 45 defect structures with PBEsol, and then, with r²SCAN, the best at each charge that the defect held. A relaxation stops, often at its first step in the second functional, once it is predicted to gain under 4 meV more in the first or 8 meV in the second, and that gain is counted. One that runs out of steps may have up to 50 meV left. The size correction (after Kumagai and Oba) uses a static permittivity of 4.6 to 5.4 by axis.", "Only the nearest neighbours are listed, so longer bonds may be left out.", "The remaining notes are on the crystal's structure and ground state.", "The gap of a halide in r²SCAN is typically 25 to 35% too narrow, by our tests."], "caution": "Some of these results are doubtful; see the notes after them.", "structure": {"cell": {"a": 4.622, "c": 3.046}, "sites": [["Mg", "2a", 0, 0, 0], ["F", "4f", 0.303, 0.303, 0]], "relaxed_in": "r²SCAN", "starting_structure": "a calculated one from the Materials Project"}, "values": {"stable_charges": null, "transition_levels": null, "formation_energy_with_fermi_level_at_valence_band_top_eV": null, "formation_energy_with_fermi_level_in_mid_gap_eV": null}, "ground_state": {"method": "r²SCAN", "program": "our DFT code", "energy_above_hull_meV_per_atom": 0, "magnetic_order": "none"}, "notes_on_the_results": {"notes": ["The band edges are HSE06's, by our DFT code, 9.5 eV apart. Aligned by the mean electrostatic potential, HSE06's valence-band top lies 1.12 eV below r²SCAN's, and its conduction-band bottom 0.31 eV above r²SCAN's, whose gap is 8.04 eV with the supercell's settings. Unless it is said below, a deep level stays put while those edges move, so its depth changes by that edge's shift.", "The defect's levels aren't settled, since at a charge of +4, +3 and −2 a run didn't finish or didn't settle.", "The study goes on without counting those runs of the defect, so none of the numbers below is settled. That leaves no calculated state at a charge of +4, +3 and −2, though one there may be stable. It may lie far lower, so any formation energy below may be far too high, and any charge beyond those that were calculated is a guess. As the Fermi level rises through the gap, the defect's charge goes from +2 to +1, then 0, then −1. (+2/+1) lies 0.94 eV above the valence-band top and 8.54 eV below the conduction-band bottom. (+1/0) lies 5.89 eV above the valence-band top and 3.58 eV below the conduction-band bottom. (0/−1) lies 8.99 eV above the valence-band top and 0.48 eV below the conduction-band bottom.", "At a charge of +2, with two unpaired electrons and 95% of the atoms' spin on one Cr, it has 6 F at 1.82 to 1.86 Å, where Mg had 6 F at 1.99 Å. At a charge of +1, with three unpaired electrons and 97% of the atoms' spin on one Cr, it has 6 F at 1.91 Å, where Mg had 6 F at 1.99 Å. At a charge of 0, with four unpaired electrons and 98% of the atoms' spin on one Cr, it has 6 F at 1.99 to 2.14 Å, where Mg had 6 F at 1.99 Å. At a charge of −1, with five unpaired electrons and 96% of the atoms' spin on one Cr, it has 6 F at 2.09 to 2.34 Å, where Mg had 6 F at 1.99 Å.", "Formation energy, not settled: −0.60 eV with the Fermi level in mid-gap (−6.27 eV at the valence-band top and 0.08 eV at the conduction-band bottom), under the conditions of growth that favour the defect most, with chemical potentials, counted from the elements at 0 K, of 0.00 eV for Cr and −3.23 eV for Mg, in equilibrium with elemental Cr and solid CrF₃ from the Materials Project. Where the energy is below zero, the defect would form until it had moved the Fermi level.", "At a charge of 0 the defect can capture a hole from the valence-band top, which frees 5.89 eV. Its luminescence isn't settled, since its levels aren't, so these numbers are only for information. The atoms then move, by 2.4 amu^½ Å in mass-weighted distance, and give 2.29 eV to phonons, so the emission peaks at 3.61 eV. Of that relaxation, 0.68 eV is the correction for the cell's size, mostly for the ions' polarisation beyond it. The motion and its forces are only those within the cell. By the forces that set off that motion, the phonons' mean energy is 54 meV, and so the Huang–Rhys factor is 42. That makes the band 0.83 eV wide at half its height in the cold, and 0.94 eV at 300 K. The two states' parabolas cross 1.4 eV up, which is the classical barrier to capture without light. Any error in HSE06's gap passes into these energies.", "At a charge of +4, +2 and 0 at least one starting structure didn't settle, or rearranged the whole cell, and is left out. Where Cr has a partly filled d or f shell, its levels are less sure, since r²SCAN misplaces such a shell.", "The remaining notes are on the crystal's structure and ground state.", "The crystal's relaxation began in space group Pnnm with 6 atoms in the primitive cell, and ended within 0.03 Å of the higher symmetry of space group P4_2/mnm."]}, "run_times": {"this_property": ["Our DFT code, r²SCAN single point (6 atoms, 128 k-points): 4 s on 4 vCPUs (AMD EPYC).", "Our DFT code, HSE06 single point with band energies (6 atoms, 108 k-points, bands at 2 k-points): 10 s on 16 vCPUs (AMD EPYC).", "Our DFT code, r²SCAN single point with band energies (6 atoms, 490 k-points, bands at 4 k-points): 8 s on 4 vCPUs (AMD EPYC).", "Our DFT code, r²SCAN DFPT Γ-point phonons, permittivity and Born charges with their ground state (6 atoms, 128 k-points, further k-points of its own for the field's response): 13 s on 4 vCPUs (AMD EPYC).", "pydefect, finite-size charge corrections, 33 runs: 2 to 3 s each on 4 vCPUs (AMD EPYC), summing to 75 s.", "Its runs, timed or not, include those on the perfect crystal, and any on an element, but not those behind its hull of competing phases."]}}